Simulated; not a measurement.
{"material": "amorphous Sc₀.₈Zr₀.₂O₁.₆ on GaN", "family": "amorphous insulators on GaN and silicon carbide", "design": {"channel": "GaN", "host": "Sc", "guest": "Zr", "share": 0.2, "nitrogen": 0}, "what": "one cell of amorphous Sc₀.₈Zr₀.₂O₁.₆", "formula": "Sc32Zr8O64", "method": "Quenched from the melt with the learned potential PET-MAD, which also gave the vibrations, and relaxed with its cell in r²SCAN (our DFT code). The gap with vibrations is from one snapshot, so its difference from the gap at rest is noisy. A gap is at Γ. It passes over one filled level for every 20 anions, and up to as many empty ones that are spread over fewer than ten atoms. Our DFT code is version 0.2.0, and VASP is version 6.6.1, in our patched build r10. PET-MAD gives forces in two ways, as the gradient of its energy and by a quicker direct prediction, which needn't agree with it. This cell was quenched with the gradient, and the glasses in the method's own check against measurements with the direct forces. The optical permittivity is from r²SCAN in VASP.", "check_against_measurements": {"summary": "Barriers for holes were compared with 18 photoemission values from three groups, mostly of simple oxides on GaN. A change of insulator within one group's values was 0.63 eV off, against 1.03 eV for predicting no change, but among the metal oxides alone it was hardly better than predicting no change. Barriers for electrons failed the same check (1.6 eV off, no better than no change), and oxynitrides, the interface's own dipole and the other properties are unchecked.", "properties": {"barrier for holes": {"bar": "missed, with an error in a change of 0.63 eV, where 0.5 was allowed and predicting no change gives 1.03", "least_change_taken_as_resolved": "0.65 eV"}}, "failed": {"barrier for electrons": "an error in a change of 1.63 eV, against a bar of 0.50 and 1.60 for predicting no change"}}, "known_limit": "Against 12 measured cases on GaN and SiC, ten of this method's conduction edges were within about 0.8 eV, as often high as low. MgO's was about 3 eV too low, and that of an oxide of Al and Ti 1.5 eV too high. So a change in the barrier for electrons between insulators was no better than predicting none.", "caveats": ["By our own rule, a cell is partly crystallised if its cations' strongest Bragg peak is over half a perfect crystal's. Glassy ones have 0.15 to 0.4 of it, and some lie between.", "The hybrid's gaps of these glasses can miss those of real films by about 2 eV either way. Silica's is 9.9 eV against a measured 8.9 (Afanas'ev and Stesmans, 2000), and MgO's barriers on GaN are 2.3 eV for holes and 0.1 for electrons, against a measured 1.2 and 2.8 (Supardan and colleagues, 2019)."], "quench_ps": 14.1, "partly_crystallised": false, "density_g_cm3": 4.179, "optical_permittivity_zz": 4.403, "gap_ev": {"r2scan": 4.427, "hse06": 5.618, "dielectric_dependent_pbe0": 6.156, "dielectric_dependent_pbe0_with_vibrations": 5.765}, "cations": {"Sc": {"anions_around": 6.125, "median_bond_angstrom": 2.133}, "Zr": {"anions_around": 6.75, "median_bond_angstrom": 2.129}}, "largest_force_left_ev_angstrom": 0.04, "structure_from_learned_potential": {"lattice_angstrom": [[10.837, 0.0, 0.0], [0.0, 10.837, 0.0], [0.0, 0.0, 10.837]], "sites_fractional": [["O", 0.3836, 0.8637, 0.2315], ["O", 0.6045, 0.426, 0.6356], ["O", 0.8684, 0.7675, 0.0551], ["O", 0.1131, 0.4085, 0.462], ["O", 0.286, 0.7448, 0.6396], ["O", 0.1599, 0.6512, 0.8683], ["Zr", 0.617, 0.9064, 0.8712], ["Zr", 0.7022, 0.714, 0.4143], ["Sc", 0.5161, 0.4929, 0.478], ["O", 0.2305, 0.1631, 0.7102], ["Sc", 0.4868, 0.4502, 0.9193], ["O", 0.0593, 0.6258, 0.368], ["O", 0.98, 0.9091, 0.8136], ["Sc", 0.9103, 0.2259, 0.5577], ["Sc", 0.2691, 0.5629, 0.662], ["O", 0.4861, 0.2778, 0.841], ["Sc", 0.5788, 0.6384, 0.724], ["Zr", 0.9458, 0.5204, 0.4875], ["O", 0.7398, 0.2071, 0.6618], ["O", 0.303, 0.6282, 0.2226], ["Sc", 0.857, 0.8023, 0.6815], ["Sc", 0.2266, 0.5126, 0.3414], ["Sc", 0.4011, 0.9092, 0.6204], ["O", 0.8979, 0.3346, 0.4057], ["O", 0.71, 0.7476, 0.7982], ["O", 0.3771, 0.0773, 0.3683], ["Sc", 0.7758, 0.1632, 0.2878], ["O", 0.117, 0.8782, 0.3346], ["O", 0.6452, 0.0504, 0.1936], ["O", 0.5958, 0.3712, 0.3561], ["Sc", 0.0282, 0.5257, 0.7777], ["O", 0.4976, 0.0635, 0.6863], ["O", 0.0864, 0.6797, 0.1071], ["O", 0.7667, 0.2691, 0.8955], ["Zr", 0.0219, 0.7798, 0.9454], ["O", 0.5329, 0.9024, 0.4939], ["Sc", 0.7504, 0.3881, 0.7437], ["O", 0.4978, 0.0315, 0.9502], ["O", 0.4137, 0.2946, 0.534], ["Sc", 0.2277, 0.2907, 0.5696], ["O", 0.0149, 0.4012, 0.9148], ["O", 0.6117, 0.1298, 0.4125], ["O", 0.6255, 0.8157, 0.2655], ["Sc", 0.4824, 0.7097, 0.1674], ["Sc", 0.3619, 0.1074, 0.8461], ["Sc", 0.7455, 0.6456, 0.9618], ["Sc", 0.5165, 0.9608, 0.3192], ["O", 0.3348, 0.532, 0.4951], ["O", 0.3408, 0.7267, 0.0217], ["O", 0.9374, 0.239, 0.1861], ["Sc", 0.7531, 0.8925, 0.1473], ["O", 0.4579, 0.2278, 0.1515], ["Sc", 0.283, 0.2822, 0.119], ["Sc", 0.8836, 0.3331, 0.0336], ["O", 0.7708, 0.8678, 0.5104], ["O", 0.9134, 0.6538, 0.8421], ["O", 0.3337, 0.4275, 0.0169], ["O", 0.9773, 0.159, 0.9554], ["O", 0.6249, 0.7926, 0.022], ["O", 0.2972, 0.3298, 0.3175], ["O", 0.6633, 0.5148, 0.8507], ["O", 0.5799, 0.6537, 0.5456], ["Sc", 0.5353, 0.2467, 0.6641], ["Sc", 0.2262, 0.5696, 0.0509], ["O", 0.8319, 0.5166, 0.0962], ["O", 0.4865, 0.812, 0.7675], ["O", 0.7469, 0.0192, 0.973], ["Zr", 0.0676, 0.292, 0.3106], ["O", 0.4125, 0.5723, 0.7941], ["Sc", 0.1135, 0.2554, 0.8419], ["Zr", 0.4622, 0.2396, 0.3448], ["O", 0.1026, 0.1709, 0.4684], ["Zr", 0.676, 0.4708, 0.2144], ["O", 0.0825, 0.6116, 0.6121], ["O", 0.5638, 0.5985, 0.3149], ["O", 0.1119, 0.9135, 0.0545], ["O", 0.2371, 0.1894, 0.9622], ["Sc", 0.2172, 0.8098, 0.1783], ["O", 0.8453, 0.0877, 0.4558], ["O", 0.9907, 0.1486, 0.7133], ["Sc", 0.3208, 0.7627, 0.8434], ["O", 0.1825, 0.4017, 0.7194], ["Sc", 0.2054, 0.0366, 0.381], ["O", 0.7453, 0.9696, 0.7324], ["O", 0.9122, 0.4122, 0.6546], ["O", 0.8051, 0.5586, 0.3389], ["O", 0.2686, 0.9403, 0.802], ["O", 0.8537, 0.7865, 0.2972], ["Sc", 0.0277, 0.0711, 0.1098], ["Sc", 0.9224, 0.9229, 0.3992], ["Sc", 0.935, 0.6456, 0.2101], ["Sc", 0.1205, 0.9973, 0.693], ["O", 0.7105, 0.2933, 0.1435], ["Sc", 0.6732, 0.0221, 0.556], ["O", 0.1313, 0.4227, 0.1862], ["O", 0.2336, 0.9505, 0.5444], ["O", 0.1592, 0.1443, 0.2203], ["O", 0.8876, 0.0119, 0.2248], ["Zr", 0.8417, 0.1057, 0.8286], ["Sc", 0.1431, 0.7694, 0.5102], ["O", 0.8347, 0.6495, 0.5635], ["Sc", 0.6037, 0.156, 0.0488], ["O", 0.5755, 0.5461, 0.075], ["O", 0.0081, 0.8753, 0.5722]]}, "structure_after_r2scan": {"lattice_angstrom": [[10.797, -0.02, 0.128], [-0.02, 10.968, 0.06], [0.128, 0.06, 10.714]], "sites_fractional": [["O", 0.3852, 0.862, 0.2306], ["O", 0.6065, 0.4226, 0.6342], ["O", 0.867, 0.7656, 0.0552], ["O", 0.1073, 0.4084, 0.4631], ["O", 0.2862, 0.746, 0.6385], ["O", 0.1619, 0.6482, 0.866], ["Zr", 0.6158, 0.9049, 0.8739], ["Zr", 0.7023, 0.7147, 0.4154], ["Sc", 0.5149, 0.4921, 0.4812], ["O", 0.232, 0.1656, 0.7088], ["Sc", 0.4871, 0.4479, 0.9176], ["O", 0.0589, 0.6252, 0.3662], ["O", 0.9804, 0.9112, 0.8146], ["Sc", 0.9101, 0.2255, 0.5567], ["Sc", 0.2676, 0.5652, 0.6676], ["O", 0.4882, 0.2777, 0.8384], ["Sc", 0.5814, 0.6404, 0.7256], ["Zr", 0.9424, 0.5207, 0.4875], ["O", 0.7408, 0.2047, 0.6649], ["O", 0.3028, 0.6289, 0.2238], ["Sc", 0.8575, 0.8028, 0.6814], ["Sc", 0.2245, 0.5118, 0.3431], ["Sc", 0.4009, 0.9101, 0.6199], ["O", 0.8952, 0.3353, 0.4056], ["O", 0.7103, 0.7484, 0.8012], ["O", 0.3785, 0.0782, 0.3627], ["Sc", 0.7769, 0.1619, 0.2882], ["O", 0.1188, 0.8801, 0.335], ["O", 0.6456, 0.0521, 0.1941], ["O", 0.5919, 0.3741, 0.357], ["Sc", 0.0242, 0.525, 0.778], ["O", 0.4973, 0.0635, 0.6838], ["O", 0.0869, 0.6811, 0.1059], ["O", 0.7587, 0.26, 0.9032], ["Zr", 0.0223, 0.7796, 0.9448], ["O", 0.5349, 0.904, 0.4925], ["Sc", 0.7465, 0.3823, 0.7477], ["O", 0.5004, 0.0353, 0.9496], ["O", 0.4152, 0.2942, 0.5322], ["Sc", 0.2284, 0.2965, 0.5663], ["O", 0.0092, 0.3986, 0.9135], ["O", 0.6121, 0.1356, 0.4166], ["O", 0.6269, 0.8169, 0.2666], ["Sc", 0.4851, 0.7096, 0.1677], ["Sc", 0.3625, 0.1072, 0.8449], ["Sc", 0.7456, 0.645, 0.9623], ["Sc", 0.516, 0.9605, 0.3157], ["O", 0.3307, 0.524, 0.4991], ["O", 0.3405, 0.7279, 0.021], ["O", 0.9401, 0.2362, 0.1865], ["Sc", 0.7549, 0.8939, 0.1464], ["O", 0.4613, 0.2333, 0.1471], ["Sc", 0.2855, 0.2813, 0.1177], ["Sc", 0.8803, 0.3293, 0.0362], ["O", 0.7711, 0.8674, 0.5113], ["O", 0.9149, 0.6572, 0.8414], ["O", 0.3309, 0.428, 0.0142], ["O", 0.9754, 0.1585, 0.9547], ["O", 0.6218, 0.7901, 0.0254], ["O", 0.2937, 0.3269, 0.32], ["O", 0.6659, 0.5144, 0.85], ["O", 0.5749, 0.6535, 0.5466], ["Sc", 0.5382, 0.2445, 0.6587], ["Sc", 0.2268, 0.5705, 0.0514], ["O", 0.8321, 0.516, 0.0956], ["O", 0.4876, 0.8125, 0.7672], ["O", 0.7484, 0.0116, 0.9748], ["Zr", 0.068, 0.2922, 0.3104], ["O", 0.4141, 0.573, 0.7944], ["Sc", 0.1131, 0.2561, 0.8407], ["Zr", 0.4633, 0.2402, 0.3445], ["O", 0.1032, 0.173, 0.4691], ["Zr", 0.6756, 0.4722, 0.2151], ["O", 0.0818, 0.6127, 0.6114], ["O", 0.5654, 0.6003, 0.3152], ["O", 0.113, 0.9122, 0.0529], ["O", 0.2355, 0.189, 0.9628], ["Sc", 0.2184, 0.8097, 0.1765], ["O", 0.8469, 0.0868, 0.4558], ["O", 0.9916, 0.1499, 0.7122], ["Sc", 0.3198, 0.7648, 0.8423], ["O", 0.1802, 0.4028, 0.7194], ["Sc", 0.2057, 0.0393, 0.3799], ["O", 0.7449, 0.9689, 0.7326], ["O", 0.9085, 0.4135, 0.6567], ["O", 0.8042, 0.5584, 0.3412], ["O", 0.2699, 0.9419, 0.8002], ["O", 0.8566, 0.7855, 0.298], ["Sc", 0.0329, 0.0714, 0.1071], ["Sc", 0.9237, 0.9218, 0.398], ["Sc", 0.9345, 0.6448, 0.2104], ["Sc", 0.1213, 0.0003, 0.6925], ["O", 0.7124, 0.2936, 0.1493], ["Sc", 0.6733, 0.0209, 0.5565], ["O", 0.1322, 0.4254, 0.1868], ["O", 0.2343, 0.9518, 0.5439], ["O", 0.161, 0.1452, 0.2189], ["O", 0.8886, 0.0106, 0.2223], ["Zr", 0.8413, 0.1024, 0.829], ["Sc", 0.1439, 0.77, 0.5109], ["O", 0.8324, 0.651, 0.5655], ["Sc", 0.6081, 0.1587, 0.0444], ["O", 0.5743, 0.5447, 0.0747], ["O", 0.0082, 0.8754, 0.5723]]}, "run_times": ["r²SCAN and HSE06 on the channel's crystal in our DFT code (4 atoms): 11 s on 16 vCPUs (Intel Xeon).", "melt and quench of the insulator on the channel with PET-MAD, 10 runs (281 atoms): 727 to 2,314 s each on 16 vCPUs (AMD EPYC, Intel Xeon).", "r²SCAN relaxation of the stack in our DFT code, 10 runs (371 atoms): 341 to 900 s each on 16 vCPUs (AMD EPYC, Intel Xeon).", "melt, quench and vibrations of the glass with PET-MAD, on its energy's gradient, 6 runs (104 atoms): 3,271 to 3,430 s each on 4 vCPUs (AMD EPYC).", "r²SCAN relaxation of the glass in our DFT code, 6 runs (104 atoms): 71 to 165 s each on 16 vCPUs (AMD EPYC, Intel Xeon).", "levels of the glass in our DFT code, once with HSE06 and twice with dielectric-dependent PBE0, 6 runs (104 atoms): 218 to 514 s each on 16 vCPUs (AMD EPYC, Intel Xeon)."]}